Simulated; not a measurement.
{"guest": "Zn", "face": "Al₃Sc(111)", "about": "Zn in place of Sc, from the face inwards. That bears on whether it gathers at the face of a growing film of Al3Sc, or is buried in it. The face was cut from the crystal with a = 4.09 Å, with Al and Sc outermost.", "method": "Plane-wave PAW DFT in VASP 6.6.1, with its usual datasets at 450 eV. rev-vdW-DF2 made the structures, from the proposals of the learned potential PET-MAD. RPBE, BEEF-vdW and r²SCAN+rVV10 are single points on those, with all lengths scaled to each one's own lattice. The face is an ideal one, in a small cell with no other defect, and energies are electronic unless they say otherwise. The slab is Al54Sc18, 12.0 Å thick with its lowest 24 atoms held, in a cell of 0.87 nm² by 25.3 Å. Its k-mesh is 2×2 shifted for structures and 4×4 shifted for energies, which are extrapolated from a Gaussian smearing of 0.2 eV, and have a dipole correction. The slab's runs have no spin, and each state was tested for a magnet from one start in rev-vdW-DF2. Against rev-vdW-DF2's, lengths are +1.1% in RPBE, +0.1% in BEEF-vdW, -0.3% in r²SCAN+rVV10. The guest is counted from solid Zn, and the atom that it replaces from solid Sc, which needn't be in equilibrium with this compound.", "search": "One Sc atom was replaced in each of 3 of its planes. At each site, PET-MAD relaxed 32 starts up to 1.5 Å off the site, and DFT the lowest one or two that stayed within 2.4 Å of it and left the other atoms on theirs. Any structure in which whole planes of the film had slid was set aside, even if lower, since these values are for the unfaulted film. The guest may be lower between the atoms, on top of the face, or where a neighbour has filled the site, none of which is sought here, and nor is any barrier.", "known_errors": ["Our check against measurements, mostly quoted ones, had only lone atoms in pure metals, with no halogen and only two on a lattice site. It added the interstitials' zero-point energies. For the deepest H's energy against the enthalpy of solution in the bulk, in 14 cases (H), rev-vdW-DF2 was off by a mean 0.11 eV (24% of their mean size), and by 21% in the changes between them, which met our mark. The first figure is 42% in RPBE, 52% in BEEF-vdW and 23% in r²SCAN+rVV10. For the face's state against the deepest, beside the enthalpy of segregation, in 15 cases (C, S, Si and H), rev-vdW-DF2 was off by a mean 0.29 eV (23% of their mean size), and by 56% in the changes between them, which missed our mark. The first figure is 25% in RPBE, 25% in BEEF-vdW and 30% in r²SCAN+rVV10. Those on a lattice site were off by 0.70 eV (50%) and 0.75 eV (79%), against measurements that we had marked beforehand as weak.", "In random samples, the differences between a case's states and tops moved by a mean 0.01 eV (1% of their mean size) and at most 0.10 eV, in 174 cases, with two more k-points each way in rev-vdW-DF2. Lone atoms' formation energies then moved by a mean 0.01 eV (1% of their mean size) and at most 0.14 eV, in 171 cases. The Bader charges' grid wasn't tested.", "Our DFT code, a second code with its own datasets, differed on the energies between states and tops by a mean 0.02 eV (1% of their mean size) and at most 0.14 eV, in 122 cases, and in r²SCAN+rVV10 by a mean 0.02 eV (1% of their mean size) and at most 0.15 eV, in 122 cases. It didn't repeat the formation energies.", "On lattice sites, a larger slab moved those differences in rev-vdW-DF2 by a mean 0.11 eV (13% of their mean size) and at most 0.53 eV, in 18 cases, and the formation energies by a mean 0.09 eV (5% of their mean size) and at most 0.59 eV, in 20 cases.", "Between the atoms, a larger slab moved those differences in rev-vdW-DF2 by a mean 0.08 eV (4% of their mean size) and at most 0.37 eV, in 9 cases, and the formation energies by a mean 0.05 eV (4% of their mean size) and at most 0.20 eV, in 9 cases.", "With three times the starts, on the same potential, 1 of 119 states and 1 of 15 tops were new or over 0.05 eV lower."], "sites": [{"site_under_the_outermost_atoms_Å": 0.2, "the_guest_lies": "in the site", "formation_energy_eV": {"rev-vdW-DF2": 1.8, "RPBE": 1.68, "BEEF-vdW": 1.71, "r²SCAN+rVV10": 2.01, "range": "0.33 eV, 18% of their mean size", "signs": "agree"}, "energy_over_that_at_4.9_Å_eV": {"rev-vdW-DF2": -0.99, "RPBE": -0.91, "BEEF-vdW": -1.02, "r²SCAN+rVV10": -0.98, "range": "0.11 eV, 11% of their mean size", "signs": "agree"}, "in_rev-vdW-DF2": {"move_off_the_site_Å": 0.6, "height_over_the_clean_face's_outermost_atoms_Å": 0.36, "nearest_neighbours_Å": {"Al": [2.89, 2.89, 2.89, 2.89, 2.93, 2.93, 3.23, 3.23, 3.26]}, "bader_charge_e": -0.23, "largest_move_of_a_film_atom_Å": 0.1, "it_and_its_neighbours_Å": "Zn 0.00 0.00 0.36; Al 2.46 -1.45 -0.08; Al -2.48 1.41 -0.08; Al 2.48 1.41 -0.10; Al -0.02 2.85 -0.10; Al -0.03 -2.89 -0.12; Al -2.49 -1.47 -0.12; Al 1.63 -0.03 -2.43; Al -0.84 1.40 -2.43; Al -0.84 -1.45 -2.44"}}, {"site_under_the_outermost_atoms_Å": 2.6, "the_guest_lies": "in the site", "formation_energy_eV": {"rev-vdW-DF2": 2.24, "RPBE": 2.08, "BEEF-vdW": 2.2, "r²SCAN+rVV10": 2.46, "range": "0.38 eV, 17% of their mean size", "signs": "agree"}, "energy_over_that_at_4.9_Å_eV": {"rev-vdW-DF2": -0.54, "RPBE": -0.51, "BEEF-vdW": -0.54, "r²SCAN+rVV10": -0.53, "range": "0.03 eV, 6% of their mean size", "signs": "agree"}, "in_rev-vdW-DF2": {"move_off_the_site_Å": 0.29, "height_over_the_clean_face's_outermost_atoms_Å": -2.3, "nearest_neighbours_Å": {"Al": [2.82, 2.82, 2.84, 2.85, 2.86, 2.86, 2.86, 2.87, 2.87, 3.04, 3.06, 3.06]}, "bader_charge_e": -0.37, "largest_move_of_a_film_atom_Å": 0.07, "it_and_its_neighbours_Å": "Zn 0.00 0.00 -2.30; Al -1.68 -0.01 -0.03; Al 0.83 -1.45 -0.03; Al 2.45 -1.43 -2.53; Al -2.47 1.41 -2.53; Al 0.84 1.46 0.01; Al 0.01 -2.85 -2.53; Al -2.48 -1.41 -2.53; Al 2.46 1.44 -2.54; Al 0.01 2.86 -2.54; Al -0.82 -1.41 -4.87; Al 1.64 0.01 -4.88; Al -0.82 1.43 -4.88"}}, {"site_under_the_outermost_atoms_Å": 4.9, "the_guest_lies": "in the site", "formation_energy_eV": {"rev-vdW-DF2": 2.79, "RPBE": 2.59, "BEEF-vdW": 2.73, "r²SCAN+rVV10": 3.0, "range": "0.41 eV, 15% of their mean size", "signs": "agree"}, "in_rev-vdW-DF2": {"move_off_the_site_Å": 0.11, "height_over_the_clean_face's_outermost_atoms_Å": -4.81, "nearest_neighbours_Å": {"Al": [2.8, 2.8, 2.8, 2.85, 2.85, 2.86, 2.86, 2.86, 2.86, 2.94, 2.94, 2.94]}, "bader_charge_e": -0.34, "largest_move_of_a_film_atom_Å": 0.06, "it_and_its_neighbours_Å": "Zn 0.00 0.00 -4.81; Al 0.82 -1.44 -2.55; Al -1.65 -0.01 -2.55; Al 0.82 1.42 -2.54; Al 2.47 -1.42 -4.93; Al -2.47 1.42 -4.93; Al 0.00 -2.86 -4.93; Al 2.48 1.43 -4.94; Al -2.48 -1.43 -4.93; Al 0.00 2.86 -4.94; Al -0.82 -1.42 -7.25; Al 1.64 0.00 -7.25; Al -0.82 1.42 -7.25"}}], "run_times": ["rev-vdW-DF2 single points on a crystal at several volumes in VASP, 3 runs (2 to 4 atoms): 396 to 471 s each on 16 vCPUs (AMD EPYC).", "RPBE single points on a crystal at several volumes in VASP, 3 runs (2 to 4 atoms): 30 to 56 s each on 16 vCPUs (AMD EPYC).", "BEEF-vdW single points on a crystal at several volumes in VASP, 3 runs (2 to 4 atoms): 263 to 589 s each on 16 vCPUs (AMD EPYC, Intel Xeon).", "r²SCAN+rVV10 single points on a crystal at several volumes in VASP, 3 runs (2 to 4 atoms): 166 to 231 s each on 16 vCPUs (AMD EPYC).", "a search with the learned potential PET-MAD, 4 runs (72 atoms): 55 to 71 s each on 16 vCPUs (AMD EPYC, Intel Xeon).", "rev-vdW-DF2 relaxation of a slab in VASP, with the learned potential PET-MAD choosing the steps, 5 runs (72 atoms): 387 to 415 s each on 16 vCPUs (AMD EPYC).", "rev-vdW-DF2 single point on a slab in VASP, with Bader's charges by critic2, 4 runs (72 atoms): 544 to 794 s each on 16 vCPUs (AMD EPYC).", "RPBE, BEEF-vdW and r²SCAN+rVV10 single points on a slab in VASP, 4 runs (72 atoms): 2,235 to 8,737 s each on 16 vCPUs (AMD EPYC, Intel Xeon).", "rev-vdW-DF2 test for spin in VASP, 4 runs (72 atoms): 769 to 1,166 s each on 16 vCPUs (AMD EPYC, Intel Xeon)."]}